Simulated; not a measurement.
{"formula": "Y2AgAu4Ga3", "space_group": "P-4m2", "property": "Bader charges", "method": {"name": "r²SCAN, with Bader's analysis of the density", "program": "our DFT code", "known_error": "In our tests on over 100 crystals, our DFT code's and VASP's mean charges of an element differed by 0.01 e in the median, and by about 0.3 e at most, in perchlorates, where our DFT code's match a calculation with all the electrons."}, "notes": ["Sites are numbered by element in the order of the structure's list, and are given only where an element's atoms differ by 0.05 e or more.", "A Bader charge is not an oxidation state: in a salt it's usually smaller, and in an alloy it also counts how the atoms share the space.", "Our own script averages the atoms' charges, and gives any maximum of the density on a bond between two like atoms of a non-metal or metalloid to those atoms.", "Electrons between the atoms, as in an electride, count as an atom's unless the density has a maximum there.", "The values leave out spin–orbit coupling."], "structure": {"cell": {"a": 4.199, "c": 11.329}, "sites": [["Y", "2g", 0, 0.5, 0.2585], ["Ag", "1a", 0, 0, 0], ["Au", "1c", 0.5, 0.5, 0.5], ["Au", "1d", 0, 0, 0.5], ["Au", "2g", 0, 0.5, 0.8482], ["Ga", "1b", 0.5, 0.5, 0], ["Ga", "2g", 0, 0.5, 0.6314]], "relaxed_in": "r²SCAN", "starting_structure": "a calculated one from the Alexandria database"}, "values": {"mean_charges_e": {"Y": 1.83, "Ag": -0.15, "Au": -1.09, "Ga": 0.28}, "charges_of_unlike_sites_e": {"Au1": -0.9, "Au2": -0.91, "Au3": -1.27, "Ga1": 0.32, "Ga2": 0.26}, "mean_basin_volumes_Å3": {"Y": 16.7, "Ag": 19.6, "Au": 24.8, "Ga": 15.8}}, "ground_state": {"method": "r²SCAN", "program": "our DFT code", "energy_above_hull_meV_per_atom": 70, "magnetic_order": "none"}, "run_times": {"this_property": ["Our DFT code, r²SCAN single point with Bader charges (10 atoms, 432 k-points): 43 s on 4 vCPUs (AMD EPYC)."]}}